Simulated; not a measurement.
{"formula": "BaAg2O2", "space_group": "I4_1/amd", "property": "phonon spectrum", "method": {"name": "harmonic phonons by finite displacements in r²SCAN", "program": "The DFT code for the forces and phonopy 4.13 for the interpolation, with our own scripts for the force constants and sums", "known_error": "In our tests of r²SCAN on insulators without moments, the highest optical frequency at Γ, without any longitudinal shift, was typically 1.3% from the measured one (91 crystals) and the entropy at 298 K 1.2% (62), with nine in ten within about 6 and 4%, but one soft polar mode was 30% too low."}, "notes": ["The force constants are from frozen waves at 4 distinct wavevectors, on a superlattice that is at least 11 Å across.", "The LO–TO splitting is from Born charges and ε∞ found by perturbation theory with r²SCAN.", "The optical frequencies at Γ are without the shift of the longitudinal modes.", "The sums over the modes are given whether or not the crystal survives to each temperature, and leave out anharmonicity and thermal expansion.", "An instability between the calculated wavevectors could be missed, as could a weak one to a uniform strain.", "The Debye temperature is that of a Debye spectrum with the same mean frequency, and can lie far from the usual one, which rests on the sound waves.", "The dispersion's lines are in the reciprocal axes of the conventional cell, and run from Γ up to the wave that doubles the primitive cell. A point with * is interpolated, which is least sure for the lowest branches, and can make a real mode imaginary. At ζ = 0 the longitudinal modes have their shift for that direction.", "Wavevectors q are in the reciprocal axes of the conventional cell.", "The remaining notes are on the crystal's structure and ground state.", "r²SCAN puts Cu's and Ag's filled d levels too high, so such a compound's gap is typically 0.8 to 1.5 eV too narrow, and can close."], "values": {"has_imaginary_modes": false, "highest_frequency_cm-1": 570, "optical_frequencies_at_gamma_cm-1": [34, 34, 75, 77, 77, 80, 80, 86, 86, 88, 91, 92, 96, 96, 131, 157, 162, 188, 188, 388, 388, 448, 454, 454, 462, 493, 518], "highest_longitudinal_frequency_at_gamma_cm-1": 570, "frequencies_at_zone_boundary_cm-1": {"q = (0, 0, 1)": [30, 30, 51, 51, 54, 54, 61, 61, 62, 62, 84, 84, 89, 89, 97, 97, 121, 121, 152, 152, 197, 197, 384, 384, 451, 451, 456, 456, 538, 538], "q = (1/2, 0, 1/2)": [30, 42, 46, 48, 58, 65, 71, 74, 77, 78, 79, 82, 100, 102, 108, 124, 125, 150, 156, 161, 164, 242, 387, 417, 434, 455, 456, 484, 494, 525], "q = (1/2, 1/2, 0)": [52, 52, 62, 62, 66, 66, 74, 74, 75, 75, 87, 87, 89, 89, 114, 114, 142, 142, 169, 169, 226, 226, 396, 396, 444, 444, 477, 477, 502, 502]}, "dispersion_cm-1": {"(ζ, 0, 0)": {"ζ = 0": [0, 0, 0, 34, 36, 75, 77, 77, 80, 81, 86, 88, 91, 92, 96, 96, 115, 131, 157, 162, 188, 233, 388, 388, 448, 454, 462, 491, 493, 518], "ζ = 1/2*": [29, 40, 42, 56, 58, 59, 71, 73, 78, 81, 83, 86, 93, 100, 102, 123, 137, 150, 156, 157, 166, 243, 387, 418, 423, 456, 467, 479, 496, 522], "ζ = 1": [30, 30, 51, 51, 54, 54, 61, 61, 62, 62, 84, 84, 89, 89, 97, 97, 121, 121, 152, 152, 197, 197, 384, 384, 451, 451, 456, 456, 538, 538]}, "(ζ, ζ, 0)": {"ζ = 0": [0, 0, 0, 34, 36, 75, 77, 77, 80, 81, 86, 88, 91, 92, 96, 96, 115, 131, 157, 162, 188, 233, 388, 388, 448, 454, 462, 491, 493, 518], "ζ = 1/4*": [32, 37, 50, 51, 61, 62, 73, 75, 80, 80, 83, 85, 94, 97, 102, 130, 133, 140, 154, 167, 185, 238, 387, 407, 422, 467, 468, 488, 489, 515], "ζ = 1/2": [52, 52, 62, 62, 66, 66, 74, 74, 75, 75, 87, 87, 89, 89, 114, 114, 142, 142, 169, 169, 226, 226, 396, 396, 444, 444, 477, 477, 502, 502]}, "(0, 0, ζ)": {"ζ = 0": [0, 0, 0, 34, 34, 75, 77, 77, 80, 80, 86, 86, 88, 91, 95, 96, 96, 131, 157, 188, 188, 188, 388, 388, 448, 454, 454, 462, 518, 570], "ζ = 1/2*": [23, 23, 36, 36, 60, 64, 66, 66, 75, 75, 86, 86, 89, 90, 95, 95, 100, 120, 160, 173, 192, 192, 386, 386, 446, 455, 455, 475, 500, 568], "ζ = 1": [30, 30, 51, 51, 54, 54, 61, 61, 62, 62, 84, 84, 89, 89, 97, 97, 121, 121, 152, 152, 197, 197, 384, 384, 451, 451, 456, 456, 538, 538]}}, "density_of_states": {"bin_width_cm-1": 40, "percent_of_modes": [4, 28, 20, 12, 5, 3, 0, 0, 0, 4, 5, 9, 6, 2, 0]}, "mean_frequency_cm-1": 194, "mean_frequency_by_element_cm-1": {"Ag": 107, "Ba": 90, "O": 334}, "debye_temperature_of_the_mean_frequency_K": 373, "widest_gap_cm-1": 139, "branch_groups": [{"branches": 22, "range_cm-1": [0, 245], "kinetic_energy_percent": {"Ag": 51, "Ba": 27, "O": 22}}, {"branches": 8, "range_cm-1": [384, 570], "kinetic_energy_percent": {"O": 90}}], "zero_point_energy_meV_per_atom": 36.2, "vibrational_free_energy_meV_per_atom": {"50 K": 35, "100 K": 29, "200 K": 6, "298 K": -28, "600 K": -171, "1000 K": -420}, "vibrational_entropy_J_per_K_mol_atoms": {"50 K": 6.7, "100 K": 15.8, "200 K": 28.3, "298 K": 36.8, "600 K": 53.2, "1000 K": 65.7}, "isochoric_heat_capacity_J_per_K_mol_atoms": {"50 K": 10.3, "100 K": 15.6, "200 K": 20.3, "298 K": 22.4, "600 K": 24.2, "1000 K": 24.7}, "isochoric_specific_heat_at_298_K_J_per_g_K": 0.291, "mean_on_site_force_constant_N_per_m": {"Ag": 139, "Ba": 77, "O": 128}, "rms_displacement_along_one_axis_at_298_K_Å": {"Ag": 0.13, "Ba": 0.11, "O": 0.136}, "rms_displacement_along_one_axis_at_0_K_Å": {"Ag": 0.047, "Ba": 0.041, "O": 0.069}, "rms_displacement_by_axis_at_298_K_Å": {"Ag": {"c": 0.138, "perpendicular to c": 0.126}, "Ba": {"c": 0.091, "perpendicular to c": 0.118}, "O": {"c": 0.1, "perpendicular to c": 0.151}}}, "structure": {"origin_choice": 2, "cell": {"a": 5.856, "c": 10.813}, "sites": [["Ag", "8c", 0, 0, 0], ["Ba", "4b", 0, 0.25, 0.375], ["O", "8e", 0, 0.25, 0.1363]], "relaxed_in": "r²SCAN", "starting_structure": "a calculated one from the Materials Project"}, "ground_state": {"method": "r²SCAN", "program": "dft", "energy_above_hull_meV_per_atom": 17, "magnetic_order": "none"}, "notes_on_the_results": {"notes": ["The zone's boundary is listed only where a wave doubles the cell. The softest mode there has 92% of its kinetic energy on Ag, and moves the atoms mostly perpendicular to c. Ag moves furthest."]}, "run_times": {"this_property": ["r²SCAN single point, 21 runs: from 11 s (10 atoms, 128 k-points) to 3.3 min (20 atoms, 64 k-points) on 4 vCPUs, summing to 23 min.", "r²SCAN single point, 6 runs (20 atoms, 64 k-points): 13 to 16 s each on 16 vCPUs (AMD EPYC), summing to 85 s.", "r²SCAN DFPT permittivity and Born charges with their ground state (10 atoms, 75 k-points, further k-points of its own for the field's response): 62 s on 4 vCPUs (Intel Xeon Platinum 8488C).", "phonopy, phonon spectrum and thermal properties from given force constants (10 atoms): 2 s on 4 vCPUs (AMD EPYC).", "phonopy, phonon density of states from given force constants (10 atoms): 2 s on 4 vCPUs (AMD EPYC).", "phonopy, phonon dispersion from given force constants (10 atoms): 2 s on 4 vCPUs (Intel Xeon).", "Together these used 2.0 vCPU-hours."]}}